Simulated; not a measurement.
{"formula": "P", "space_group": "P-3m1", "property": "electric field gradients and quadrupole couplings", "method": {"name": "r²SCAN+rVV10", "program": "dft", "known_error": "In our tests on 74 crystals, 83 quadrupole couplings of various elements lay typically 10% from the measured ones, and within 25% four times in five, though small ones can be far off."}, "notes": ["The gradients are for atoms at rest. Vzz is the tensor's principal value of largest size."], "caution": "The crystal's structure or ground state is in some doubt; see the notes after the results.", "structure": {"cell": {"a": 3.27, "c": 4.658}, "sites": [["P", "2d", "1/3", "2/3", 0.1317]], "relaxed_in": "r²SCAN+rVV10", "starting_structure": "a calculated one from the Alexandria database"}, "values": {"sites": {"P": {"Vzz_1e21_V_per_m2": -6.91, "asymmetry": 0.0, "Vzz_axis": "along c"}}}, "ground_state": {"method": "r²SCAN+rVV10", "program": "dft", "energy_above_hull_meV_per_atom": 53, "magnetic_order": "none"}, "notes_on_the_results": {"notes": ["By Löwdin's projections, P's p orbital along the axis of Vzz holds 1.29 electrons, and the two across it 0.97 each on average. These counts move charge from anions to cations, so they compare only between sites with like neighbours, and to about 0.03 electron. In our tests such counts followed large changes of a gradient, but not always those of about 10%.", "The remaining notes are on the crystal's structure and ground state.", "The crystal's relaxation began in space group C2/m with 2 atoms in the primitive cell, and ended within 0.03 Å of the higher symmetry of space group P-3m1.", "The crystal lies 53 meV per atom above another structure of this formula, in space group P2/c.", "In r²SCAN+rVV10, a gap as narrow as this crystal's is often half the real one, or less."]}, "run_times": {"this_property": ["r²SCAN+rVV10 single point with electric field gradients (2 atoms, 972 k-points): 3 s on 4 vCPUs (AMD EPYC).", "r²SCAN+rVV10 single point (2 atoms, 972 k-points): 4 s on 4 vCPUs (AMD EPYC).", "Together these used 28 vCPU-seconds."]}}